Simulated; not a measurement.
{"formula": "Li2PdF6", "space_group": "P4_2/mnm", "property": "elastic stiffness", "method": {"name": "r²SCAN, from the stresses under strains of about 1% with the atoms relaxed, at 0 K", "program": "dft", "known_error": "In our tests of r²SCAN on semiconductors and insulators without moments, the bulk modulus was typically 6% from the measured one (167 crystals), and the shear modulus 4%, mostly too high (57)."}, "notes": ["The constants are the independent ones, in Voigt's notation, with x along a and y in the plane of a and b.", "The first three moduli are a polycrystal's, as Hill's means of Reuss's and Voigt's bounds, and they give the sound speeds and the Debye temperature. The hydrostatic bulk modulus is a single crystal's, in the limit of zero pressure. The minimum conductivity is Cahill's estimate of what vibrations alone would carry in the same solid fully disordered, at high temperature, and isn't the crystal's.", "An elastically stable crystal can still have unstable vibrations.", "The remaining notes are on the crystal's structure and ground state.", "In our tests on compounds of Rh, Ir, Pd, Pt or Au with oxygen or a halogen, the gap in r²SCAN was typically 30 to 50% narrower than HSE06's, which may itself be too wide."], "values": {"bulk_modulus_GPa": 56.5, "shear_modulus_GPa": 27.5, "young_modulus_GPa": 70.9, "poisson_ratio": 0.29, "elastically_stable": true, "elastic_constants_GPa": {"C11": 76.6, "C12": 57.0, "C13": 32.4, "C33": 112, "C44": 32.4, "C66": 44.5}, "density_g_per_cm3": 4.06, "hydrostatic_bulk_modulus_GPa": 56.4, "bulk_modulus_bounds_GPa": [56.4, 56.6], "shear_modulus_bounds_GPa": [23.5, 31.4], "universal_anisotropy_index": 1.7, "bulk_over_shear_modulus": 2.06, "young_moduli_along_x_y_z_GPa": [33.5, 33.5, 96.7], "linear_compressibilities_along_x_y_z_per_TPa": [6.19, 6.19, 5.33], "longitudinal_sound_speed_km_per_s": 4.79, "transverse_sound_speed_km_per_s": 2.6, "mean_sound_speed_km_per_s": 2.9, "debye_temperature_K": 393, "minimum_lattice_thermal_conductivity_W_per_m_K": 1.1}, "measured": ["Measured: density 4 g/cm³ (Na2SnF6 type, pycnometry)."], "structure": {"cell": {"a": 4.614, "c": 9.011}, "sites": [["Li", "4e", 0, 0, 0.3363], ["Pd", "2a", 0, 0, 0], ["F", "4f", 0.2939, 0.2939, 0], ["F", "8j", 0.3064, 0.3064, 0.3397]], "relaxed_in": "r²SCAN", "starting_structure": "a calculated one from the Materials Project"}, "ground_state": {"method": "r²SCAN", "program": "dft", "energy_above_hull_meV_per_atom": 0, "magnetic_order": "none"}, "run_times": {"this_property": ["r²SCAN relaxation in a fixed cell for the elastic constants, 4 runs (18 atoms, 100 k-points): from 8 s (3 steps) to 13 s (5 steps) on 16 vCPUs (AMD EPYC), summing to 41 s.", "r²SCAN relaxation in a fixed cell for the elastic constants (18 atoms, 100 k-points, 1 step): 10 s on 4 vCPUs (AMD EPYC).", "Together these used 12 vCPU-minutes."]}}